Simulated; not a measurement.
{"formula": "LiMgAlH6", "space_group": "P4_2nm", "property": "orbital make-up of the electronic states", "method": {"name": "r²SCAN, with Löwdin's projections of the states", "program": "our DFT code", "known_error": "In our tests on 61 crystals, our DFT code and VASP agreed within 0.05 eV on a centre and 1 point on a share nine times in ten, but another choice of orbitals often changes a share by 10 to 60% of itself, and typically moves a centre by 0.1 eV, or by 0.3 for an early metal's d and 0.7 for a metal's p."}, "notes": ["Our DFT code projects the states on free atoms' orbitals, made orthogonal by Löwdin's method, and our own script averages over energy, so counts and shares are approximate.", "A shell's centre is the mean energy of the middle 80% of its filled states, over all its element's atoms, and its marks are the means around their 10% and 90% points. Its count includes its share of the bonds, so a formally empty shell has one too.", "Energies are from the valence-band top, and states are counted down to −12 eV, or −17 for Al 3p. A shell may have gaps between its marks, so its centre is a mean and needn't be a level. Weight in a distant band can pull a mark far out, and the centre too.", "The shares of the highest filled and the lowest empty state are means over any states that are degenerate with them. Those within 0.3 eV can differ, since a flatter band nearby can outweigh that state.", "The remaining notes are on the crystal's structure and ground state.", "The gap in r²SCAN is typically 20 to 30% too narrow, by our tests."], "caution": "Some of these results are doubtful; see the notes after them.", "values": {"filled_shells": {"Al 3p": {"electrons_per_atom": 2.0, "centre_eV": -2.95, "lower_mark_eV": -4.5, "upper_mark_eV": -1.5}, "H 1s": {"electrons_per_atom": 1.4, "centre_eV": -2.13, "lower_mark_eV": -5.7, "upper_mark_eV": -0.4}}, "shares_within_0.3_eV_of_the_valence_band_top_percent": {"H 1s": 93, "Al 3p": 2, "the rest": 5}, "shares_within_0.3_eV_of_the_conduction_band_bottom_percent": {"Al 3p": 4, "H 1s": 3, "the rest": 93}, "shares_of_the_highest_filled_state_percent": {"H 1s": 89, "Al 3p": 2, "the rest": 9}, "shares_of_the_lowest_empty_state_percent": {"the rest": 100}}, "structure": {"cell": {"a": 4.337, "c": 8.481}, "sites": [["Li", "2a", 0, 0, 0], ["Mg", "2a", 0, 0, 0.3331], ["Al", "2a", 0, 0, 0.6693], ["H", "4c", 0.1885, 0.1885, 0.8213], ["H", "4c", 0.1894, 0.1894, 0.5171], ["H", "4c", 0.2165, 0.2165, 0.1695]], "relaxed_in": "r²SCAN", "starting_structure": "a calculated one from the Alexandria database"}, "ground_state": {"method": "r²SCAN", "program": "our DFT code", "energy_above_hull_meV_per_atom": 9, "magnetic_order": "none"}, "notes_on_the_results": {"notes": ["The rest of the states lies in shells that aren't named, such as most elements' outer s, or in no orbital, as between the atoms. At the conduction-band bottom it is so large that the named shells are a poor description. Most metals' empty p shells aren't projected on, so their neighbours' counts and shares take in part of that weight.", "The remaining notes are on the crystal's structure and ground state.", "The crystal lies 9 meV per atom above another structure of this formula, one from the Materials Project in space group P321."]}, "run_times": {"this_property": ["Our DFT code, r²SCAN single point with density of states (18 atoms, 108 k-points, 1,183-point k-mesh for the density of states): 15 s on 16 vCPUs (Intel Xeon)."]}}